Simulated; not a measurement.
{"formula": "SrMoO4", "space_group": "Cmcm", "property": "electric field gradients and quadrupole couplings", "method": {"name": "r²SCAN", "program": "dft", "known_error": "In our tests on 74 crystals, 83 quadrupole couplings of various elements lay typically 10% from the measured ones, and within 25% four times in five, though small ones can be far off."}, "notes": ["The gradients are for atoms at rest. Vzz is the tensor's principal value of largest size. A coupling is the size of eQVzz/h, for the isotope's tabulated quadrupole moment Q (Stone, IAEA, INDC(NDS)-0833, 2021). A site's number counts its element's sites in the structure's order.", "The remaining notes are on the crystal's structure and ground state.", "In a wide-gap oxide of Ti, V, Nb, Ta, Mo or W, the gap in r²SCAN is typically 0 to 15% below the measured edge of absorption, by our tests."], "caution": "Some of these results are doubtful; see the notes after them.", "structure": {"cell": {"a": 7.632, "b": 6.79, "c": 7.669}, "sites": [["Sr", "4c", 0, 0.1236, 0.25], ["Mo", "4c", 0, 0.6313, 0.25], ["O", "8f", 0, 0.2106, 0.5669], ["O", "8g", 0.1847, 0.474, 0.25]], "relaxed_in": "r²SCAN", "starting_structure": "a calculated one from the Open Quantum Materials Database"}, "values": {"sites": {"Sr": {"Vzz_1e21_V_per_m2": -4.77, "asymmetry": 0.22, "isotope": "87Sr", "quadrupole_coupling_size_MHz": 35.2, "highest_NQR_line_MHz": 5.84}, "Mo": {"Vzz_1e21_V_per_m2": -3.37, "asymmetry": 0.2, "isotope": "95Mo", "quadrupole_coupling_size_MHz": 1.79, "highest_NQR_line_MHz": 0.533}, "O1": {"Vzz_1e21_V_per_m2": 1.9, "asymmetry": 0.78, "Vzz_axis": "towards a neighbouring Mo", "isotope": "17O", "quadrupole_coupling_size_MHz": 1.18, "highest_NQR_line_MHz": 0.323}, "O2": {"Vzz_1e21_V_per_m2": 1.45, "asymmetry": 0.94, "Vzz_axis": "at 16° to its shortest bond (to Mo)", "isotope": "17O", "quadrupole_coupling_size_MHz": 0.897, "highest_NQR_line_MHz": 0.24}}}, "measured": ["Measured on SrMoO4 (I41/a): quadrupole coupling 22.8 MHz (for Sr, for ⁸⁷Sr, by nuclear magnetic resonance, on a powder)."], "ground_state": {"method": "r²SCAN", "program": "dft", "energy_above_hull_meV_per_atom": 64, "magnetic_order": "none"}, "notes_on_the_results": {"notes": ["By Löwdin's projections, O1's p orbital along the axis of Vzz holds 1.54 electrons, and the two across it 1.64 each on average; O2's p orbital along the axis of Vzz holds 1.55 electrons, and the two across it 1.63 each on average. These counts move charge from anions to cations, so they compare only between sites with like neighbours, and to about 0.03 electron. In our tests an imbalance of under 0.2 electron followed the gradient poorly.", "Where the asymmetry is near 1, Vzz's sign and axis say little.", "The remaining notes are on the crystal's structure and ground state.", "The crystal lies 64 meV per atom above another structure of this formula, one from the Materials Project in space group I4_1/a."]}, "run_times": {"this_property": ["r²SCAN single point with electric field gradients (12 atoms, 192 k-points): 11 s on 4 vCPUs (AMD EPYC).", "r²SCAN single point (12 atoms, 192 k-points): 15 s on 4 vCPUs (AMD EPYC).", "Together these used 1.7 vCPU-minutes."]}}